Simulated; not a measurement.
{"property": "core-level binding energies and their shifts (XPS)", "surface": "bare NiSi(010), in the setting Pnma, whose b is the shortest axis", "species": "SiH2 (silylene), adsorbed whole. Its Si is bonded to 2 Ni and 1 Si of the surface; 1 of its H is bonded to 1 Ni of the surface. Within the slab 5 Ni–Si bonds opened and 1 Ni–Si bond formed.", "structure_from": "r²SCAN+rVV10 in our DFT code relaxed it, after a search with a learned potential. It's the lowest structure found in which the adsorbate stays whole, but the search also met a lower product of a reaction. In that functional it lies at -4.10 eV from the clean slab and the free adsorbate.", "series": ["Core levels after adsorption of SiHx on bare NiSi(010), in the setting Pnma, whose b is the shortest axis, changing the number of H", "Core levels after adsorption of SiH2 on bare silicides and aluminides, changing the compound"], "slab": "The slab was cut from the bulk crystal, with 5 atomic layers. The lowest 2 are held at the bulk's places. Here its cell has 40 Ni, 41 Si and 2 H in all, on 1.13 nm², which makes 0.89 of the added species per nm². This five-layer slab takes a (1×2) distortion of up to 0.5 Å, which is calculated and not a measured one, and an adsorbate can change it. The clean face is metastable, as a rearranged form of a slab of 80 atoms lies about 0.1 eV lower in r²SCAN+rVV10.", "definition": "A binding energy is the energy that takes one electron out of that atom's core shell, with the other electrons relaxed and the nuclei held, as in the main line of an X-ray photoelectron spectrum (XPS). It counts from the Fermi level. For a shift from a gas, the clean face's work function is added. A shift is this line less the other, so that a positive one is a higher binding energy. Its initial-state part is the change in the depth of the shell's Kohn–Sham level without a hole, and its final-state part is the rest, which is negative where the hole is better screened. Satellites, multiplets and vibrations are left out.", "method": "Plane-wave PAW DFT in VASP 6.6.1, in r²SCAN, RPBE and PBEsol, all on that one structure, with a cutoff of 450 eV, real-space projectors, Gaussian smearing of 0.15 eV, a shifted 3×3 mesh, and the Coulomb kernel cut off across the vacuum. The PAW files are Ni, Si_GW and H. Each energy is the difference of two self-consistent total energies, with and without the hole (ΔSCF). The hole is spherical and has no spin, and the rest of the core is frozen. The runs have no spin. The electron goes to the Fermi level. Our own classical correction, for a charge and its mirror image with the calculated dipole, takes out the repulsion of the hole's periodic images. Charges are Bader's, from critic2, and count the hole's own. They're only a rough guide to a shift, since a hole makes its atom's basin swell, and the border between two atoms of one element moves easily. So a species' gain of Bader electrons overstates what the hole draws from the slab, most of all where its atom is bonded to the surface. A bond here is a distance within about 0.4 Å of the sum of two covalent radii.", "scale": "The calculation gives only differences, so each functional is made to match one measured line of each element, which no shift depends on: Si 2p3/2 at 107.1 eV in SiH4 gas (our estimate from the 107.3 eV that Ozaki et al., 2016 give for Si 2p, which we take for the doublet's centre); Ni 2p3/2 at 852.8 eV from the Fermi level in NiAl (as given by Hsu et al., 1988).", "known_errors": "Our lab check was on faces of metals, clean and with atoms or small molecules. r²SCAN missed 19 measured shifts of the substrate's own top atoms by 0.07 eV on average, or 20% of their mean size (RPBE by 0.06 eV and PBEsol by 0.06 eV), and by 0.1 at most, and had the right sign in 15 of the 15 of 0.2 eV or more. It missed 34 binding energies by 0.20 eV on average, or 0.05% (RPBE by 0.26 eV and PBEsol by 0.27 eV), and by 0.7 at most. In a change of those from one species or surface to another it missed by 0.29 eV, or 23% of the changes' mean size. That met our own marks. It had no case like this one, with such a species on this sort of substrate, so these values' errors may be larger. The scale of Ni is set in a metallic crystal, and carries over to other materials less well. On such scales r²SCAN's binding energies of gases were off from measurements by -0.1 to +0.1 eV for Sn, -1.2 to -0.3 eV for Ti, -1.1 to -0.3 eV for Cr, +0.3 to +0.4 eV for Fe and +0.2 to +0.9 eV for Co (at most 0.3%), and no other element was tested. A distance between such a line and another element's has that error too, and shifts between like compounds should be surer. On the molecules by which we chose the PAW files, r²SCAN's shifts differed on average from those of all-electron PySCF, whose whole core relaxes, by 0.18 eV for Si (7%; 6 molecules; 0.11 eV in the final-state part alone) and 0.08 eV for Ni (8%; 3 molecules; 0.23 eV in the final-state part alone). In tests on Al, Cu or Ru, a line moved by 0.02 eV on average and 0.07 at most with the holes twice as far apart, at the same coverage (6 holes, in PBEsol); by 0.01 eV on average and 0.02 at most with a finer k-mesh (6 holes, in PBEsol); by 0.04 eV on average and 0.14 at most with a cutoff of 600 eV and exact projectors (6 holes, in r²SCAN). At the top of a tall species the holes' distance moved one by 0.11 eV. No thicker slab of a metal was tested. No shift of a surface species from a free molecule was checked against measurements, and such a one also has the error of the face's vacuum level. The lines are for this coverage, and include the field of the species in the other cells. In three PBEsol tests outside metals, a quarter of the coverage moved a line by 0.14 to 0.37 eV, or 14 to 27% of the species' change to the vacuum level. A line also depends on its structure: bonds 0.02 Å shorter moved one molecule's Hf 4f by 0.22 eV.", "substrate": {"about": "Its own lines are of a hole in a supercell of 96 atoms of the bulk crystal, at the slab's calculated lattice. The scales' crystals have lattices of their own, so even a pure metal's line can differ a little from the one that sets its scale.", "binding_energy_eV": {"Ni 2p3/2": {"r²SCAN": 853.74, "RPBE": 853.68, "PBEsol": 853.66}, "Si 2p3/2": {"r²SCAN": 99.57, "RPBE": 99.68, "PBEsol": 99.77}}, "clean_face's_work_function_eV": {"r²SCAN": 4.72, "RPBE": 4.54, "PBEsol": 4.73}, "work_function_with_the_species_in_r²SCAN_eV": 4.86}, "lines": [{"line": "Si 2p3/2", "atom": "Si1", "which_is": "Si in SiH2, bonded to 2 H, and to 2 Ni and Si of the surface", "atoms_like_it_with_itself": 1, "bond_lengths_ang": {"H": [1.49, 1.66], "surface Ni": [2.27, 2.27], "surface Si": [2.39]}, "height_over_the_clean_face's_outermost_heavy_atom_ang": 1.3, "binding_energy_eV": {"r²SCAN": 99.28, "RPBE": 99.36, "PBEsol": 99.43}, "shifts": [{"from": "the substrate's own line", "eV": {"r²SCAN": -0.28, "RPBE": -0.31, "PBEsol": -0.34}, "initial-state_part_in_r²SCAN_eV": -0.57, "final-state_part_in_r²SCAN_eV": 0.29}, {"from": "free SiH2's Si bonded to 2 H", "eV": {"r²SCAN": -4.28, "RPBE": -4.4, "PBEsol": -4.26}, "initial-state_part_in_r²SCAN_eV": -0.09, "final-state_part_in_r²SCAN_eV": -4.19}], "in_r²SCAN": {"bader_charge_without_and_with_the_hole_e": [1.35, 0.13], "species'_gain_of_bader_electrons_with_the_hole": 1.6, "correction_for_the_hole's_images_already_included_eV": 0.0}}, {"line": "Ni 2p3/2", "atom": "Ni2", "which_is": "surface Ni bonded to H and 3 Si, and to Si of the species", "atoms_like_it_with_itself": 1, "bond_lengths_ang": {"H": [1.63], "Si": [2.21, 2.29, 2.33], "species Si": [2.27]}, "height_over_the_clean_face's_outermost_heavy_atom_ang": 0.2, "binding_energy_eV": {"r²SCAN": 852.84, "RPBE": 852.82, "PBEsol": 852.82}, "shifts": [{"from": "the substrate's own line", "eV": {"r²SCAN": -0.9, "RPBE": -0.86, "PBEsol": -0.85}, "initial-state_part_in_r²SCAN_eV": -0.92, "final-state_part_in_r²SCAN_eV": 0.02}], "in_r²SCAN": {"bader_charge_without_and_with_the_hole_e": [-0.4, -0.04], "correction_for_the_hole's_images_already_included_eV": 0.0}}, {"line": "Si 2p3/2", "atom": "Si3", "which_is": "surface Si bonded to 3 Ni and Si, and to Si of the species", "atoms_like_it_with_itself": 1, "bond_lengths_ang": {"Ni": [2.35, 2.46, 2.49], "Si": [2.4], "species Si": [2.39]}, "height_over_the_clean_face's_outermost_heavy_atom_ang": 0.5, "binding_energy_eV": {"r²SCAN": 99.13, "RPBE": 99.22, "PBEsol": 99.36}, "shifts": [{"from": "the substrate's own line", "eV": {"r²SCAN": -0.44, "RPBE": -0.45, "PBEsol": -0.41}, "initial-state_part_in_r²SCAN_eV": -0.29, "final-state_part_in_r²SCAN_eV": -0.15}], "in_r²SCAN": {"bader_charge_without_and_with_the_hole_e": [0.09, -0.82], "correction_for_the_hole's_images_already_included_eV": 0.0}}, {"line": "Ni 2p3/2", "atom": "Ni4", "which_is": "surface Ni bonded to 3 Si, and to Si of the species", "atoms_like_it_with_itself": 1, "bond_lengths_ang": {"Si": [2.25, 2.28, 2.29], "species Si": [2.27]}, "height_over_the_clean_face's_outermost_heavy_atom_ang": -0.1, "binding_energy_eV": {"r²SCAN": 853.06, "RPBE": 853.02, "PBEsol": 853.0}, "shifts": [{"from": "the substrate's own line", "eV": {"r²SCAN": -0.68, "RPBE": -0.66, "PBEsol": -0.66}, "initial-state_part_in_r²SCAN_eV": -0.72, "final-state_part_in_r²SCAN_eV": 0.04}], "in_r²SCAN": {"bader_charge_without_and_with_the_hole_e": [-0.48, -0.11], "correction_for_the_hole's_images_already_included_eV": 0.0}}], "agreement_of_the_functionals": {"shifts_whose_sign_they_agree_on": 5, "shifts_whose_sign_they_disagree_on": 0, "their_mean_span": "0.06 eV, or 5% of the shifts' mean size"}, "clean_face's_top_atoms'_binding_energies_in_r²SCAN_eV": ["Si bonded to 4 Ni and Si, 0.0 Å deep: 98.99", "Ni bonded to 4 Si, 0.0 Å deep: 852.90", "Si bonded to 5 Ni, 0.0 Å deep: 99.49", "Ni bonded to 5 Si, 0.1 Å deep: 852.82", "Ni bonded to 6 Si, 1.4 Å deep: 853.49", "Si bonded to 6 Ni and Si, 1.7 Å deep: 99.35", "Ni bonded to 6 Si, 2.0 Å deep: 853.55"], "structure": {"about": "In Å, with z along the outward normal. The atoms with lines are numbered, and the rest of the species and the slab's nearest atoms follow.", "cell_ang": [[10.179, 0.0, 0.0], [0.0, 11.095, 0.0], [0.0, 0.0, 20.0]], "atoms": ["Si1 0.00 0.00 0.00", "Ni2 -1.69 -1.06 -1.09", "Si3 -0.23 2.22 -0.86", "Ni4 0.85 -1.57 -1.41", "H -1.62 -0.22 0.31", "H 0.50 -0.05 1.40", "Si -0.78 -1.85 -2.94", "Si 1.68 0.11 -2.70", "Si -2.50 -3.19 -1.31", "Si 2.62 -3.01 -1.32", "Si -3.04 -0.05 -2.70", "Ni 0.94 2.32 -2.88", "Si -2.42 3.15 -1.20", "Ni 0.77 4.42 -1.28", "Ni -1.56 1.67 -2.89", "Ni 0.96 -3.34 -3.19", "Ni 3.30 -0.77 -1.40", "Ni -4.21 -1.56 -1.43", "Si -0.74 3.91 -2.89", "Si 0.20 -4.37 -1.30", "Si 2.58 3.14 -1.21", "Ni 0.85 -1.12 -4.51", "Ni -1.67 -0.45 -4.57", "Ni -1.68 -5.67 -1.37"]}, "run_times": ["the ground state of a slab in VASP, in PBEsol and then RPBE and then r²SCAN (83 atoms): 1,171 s on 16 vCPUs (AMD EPYC).", "a core hole of a slab in VASP, in PBEsol and then RPBE and then r²SCAN, 4 runs (83 atoms): 833 to 1,516 s each on 16 vCPUs (AMD EPYC, Intel Xeon)."]}